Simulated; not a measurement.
{"formula": "CsBeF3", "space_group": "Pnma", "property": "Seebeck coefficient against doping and temperature", "of": {"carriers": "electrons"}, "method": {"name": "Boltzmann equation at a constant relaxation time, on HSE06's bands with spin–orbit coupling", "program": "The DFT code and BoltzTraP2 26.3.1", "known_error": "In our only tests with gaps over 1 eV in r²SCAN, on three oxides and TiCoSb, whose gaps reach 2.2 eV, it fell short of all 14 measured coefficients, typically by a third. Our tests had bands that were fitted to HSE06's levels at fewer k-points. Our checks add no k-points between the lines that a note describes, so a value can occasionally be off by several times what they show, above all where many bands cross near an edge, as in a supercell."}, "notes": ["Each mass is that of one parabolic band with as many electrons and the same conductivity or Seebeck coefficient.", "The values without an axis are for grains of all orientations side by side.", "While one sign of carrier conducts, the coefficient depends on how the relaxation time changes with energy, and not on its length. The second set of values has scattering in proportion to the density of states, which in doped crystals missed measurements by more, nearly always falling short, and sometimes had the wrong sign.", "The highest power factor is sought among the dopings of 10¹⁷ to 10²¹ per cm³ that give the coefficient the carriers' own sign, and leave the Fermi level within 0.5 eV of the gap.", "Doping only moves the Fermi level in the static crystal's bands, which is crude at 10²¹ per cm³. Phonon drag and polarons are left out, and whether the crystal can be so doped or so heated isn't calculated.", "The remaining notes are on the crystal's structure and ground state.", "The gap of a halide in r²SCAN is typically 25 to 35% too narrow, by our tests."], "caution": "Some of these results are doubtful; see the notes after them.", "structure": {"cell": {"a": 4.823, "b": 6.047, "c": 12.523}, "sites": [["Cs", "4c", 0.2337, 0.25, 0.105], ["Be", "4c", 0.319, 0.25, 0.8203], ["F", "4c", 0.1409, 0.25, 0.7135], ["F", "8d", 0.2368, 0.5392, 0.382]], "relaxed_in": "r²SCAN", "starting_structure": "a calculated one from the Materials Cloud three-dimensional crystals database, as copied in the data set Massive Atomic Diversity"}, "values": {"net_doping_per_cm3": [1e+18, 1e+19, 1e+20, 1e+21], "seebeck_coefficient_microvolt_per_K": {"300 K": [-410, -218, -71, null], "600 K": [-500, -304, -128, null], "900 K": [-553, -356, -171, null]}, "seebeck_coefficient_with_scattering_by_density_of_states_microvolt_per_K": {"300 K": [-365, -178, -47, null], "600 K": [-453, -259, -92, null], "900 K": [-505, -308, -129, null]}, "seebeck_coefficient_by_axis_microvolt_per_K": {"a": {"300 K": [-410, -218, -71, null], "600 K": [-500, -304, -128, null], "900 K": [-553, -356, -171, null]}, "b": {"300 K": [-410, -218, -71, null], "600 K": [-499, -303, -127, null], "900 K": [-552, -355, -170, null]}, "c": {"300 K": [-410, -219, -72, null], "600 K": [-500, -304, -129, null], "900 K": [-555, -358, -173, null]}}, "conductivity_over_relaxation_time_1e18_per_ohm_m_s": {"300 K": [0.054, 0.53, 5.2, null], "600 K": [0.052, 0.52, 5.1, null], "900 K": [0.051, 0.51, 5.0, null]}, "conductivity_over_relaxation_time_by_axis_1e18_per_ohm_m_s": {"a": {"300 K": [0.05, 0.5, 4.8, null], "600 K": [0.049, 0.49, 4.8, null], "900 K": [0.048, 0.48, 4.7, null]}, "b": {"300 K": [0.05, 0.5, 4.8, null], "600 K": [0.049, 0.48, 4.7, null], "900 K": [0.047, 0.47, 4.6, null]}, "c": {"300 K": [0.061, 0.61, 5.9, null], "600 K": [0.06, 0.6, 5.9, null], "900 K": [0.059, 0.59, 5.8, null]}}, "fermi_level_above_the_conduction_band_bottom_eV": {"300 K": [-0.06, 0.01, 0.14, null], "600 K": [-0.17, -0.05, 0.13, null], "900 K": [-0.3, -0.12, 0.1, null]}, "conductivity_mass_in_electron_masses": {"300 K": [0.53, 0.53, 0.54, null], "600 K": [0.54, 0.54, 0.55, null], "900 K": [0.55, 0.55, 0.56, null]}, "seebeck_mass_in_electron_masses": {"300 K": [0.52, 0.52, 0.53, null], "600 K": [0.53, 0.53, 0.53, null], "900 K": [0.53, 0.53, 0.53, null]}, "highest_power_factor_over_relaxation_time_1e10_W_per_m_K2_s": {"300 K": 3.0, "600 K": 8.4, "900 K": 15}, "doping_at_that_power_factor_per_cm3": {"300 K": 3e+19, "600 K": 9e+19, "900 K": 2e+20}, "seebeck_coefficient_at_that_power_factor_microvolt_per_K": {"300 K": -132, "600 K": -133, "900 K": -132}, "gap_of_these_bands_eV": 8.9}, "ground_state": {"method": "r²SCAN", "program": "dft", "energy_above_hull_meV_per_atom": 0, "magnetic_order": "none"}, "notes_on_the_results": {"notes": ["HSE06's levels were calculated at every k-point. A rough fit to them, from r²SCAN's bands, served only to choose the first of those k-points.", "The bands have a gap of 8.90 eV, against a gap of 7.65 eV in r²SCAN with spin–orbit coupling.", "The sums count the calculated bands' states within 1.2 eV of the band edges, with BoltzTraP2's limit on the Fermi function's argument (fd._FD_XMAX) set to 60. For the second set, our script finds the mean squared velocity at each energy in bins of 0.005 meV, on up to eight randomly shifted k-meshes.", "BoltzTraP2 interpolated the bands from 477 k-points that symmetry leaves distinct, and misses further points near the edges by about 1 meV. The crystal's lattice planes lie up to 12.5 Å apart, so each k-point near a band edge was put on a line of 16 across the zone, at right angles to those planes. As a check, the sums were repeated with lines of half as many, and with a Fourier series that is smoother from one line to the next, each time with other random shifts. That changes the given tables of Seebeck coefficients and conductivities by 2% or less, with a coefficient's size taken as at least 86 μV/K and at most 500.", "A null Seebeck coefficient at one doping is where the Fermi level would lie over 0.5 eV beyond the gap, which wasn't calculated.", "The remaining notes are on the crystal's structure and ground state.", "The crystal's relaxation began in space group P2_12_12_1 with 20 atoms in the primitive cell, and ended within 0.03 Å of the higher symmetry of space group Pnma."]}, "run_times": {"this_property": ["r²SCAN+SOC single point with band energies, 5 runs (20 atoms, 24 k-points): from 10 s (bands at 8 k-points) to 53 s (bands at 79 k-points) on 16 vCPUs, summing to 1.9 min.", "Gaussian-process model of a hybrid's correction to the bands, 3 runs: 1 to 2 s each on 4 vCPUs (AMD EPYC), summing to 4 s.", "HSE06+SOC single point with band energies, 3 runs (20 atoms, 18 k-points, light settings): from 78 s to 1.7 min (both of those: bands at 9 k-points) on 32 vCPUs (Intel Xeon), summing to 4.4 min.", "HSE06+SOC single point with band energies, 7 runs (20 atoms, 18 k-points, light settings): from 17 min to 36 min (both of those: bands at 73 k-points) on 32 vCPUs (Intel Xeon), summing to 2.8 h.", "BoltzTraP2, band interpolation and Boltzmann transport, 3 runs (20 atoms, 22 bands): from 28 s (257 irreducible k-points) to 35 s (477 irreducible k-points) on 4 vCPUs (AMD EPYC), summing to 97 s.", "Together these used 94 vCPU-hours."]}}